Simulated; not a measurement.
{"formula": "Sc4PdIn3", "space_group": "P4/mmm", "property": "Bader charges", "method": {"name": "r²SCAN, with Bader's analysis of the density", "program": "our DFT code", "known_error": "In our tests on over 100 crystals, our DFT code's and VASP's mean charges of an element differed by 0.01 e in the median, and by about 0.3 e at most, in perchlorates, where our DFT code's match a calculation with all the electrons."}, "notes": ["Sites are numbered by element in the order of the structure's list, and are given only where an element's atoms differ by 0.05 e or more.", "A Bader charge is not an oxidation state: in a salt it's usually smaller, and in an alloy it also counts how the atoms share the space.", "Our own script averages the atoms' charges, and gives any maximum of the density on a bond between two like atoms of a non-metal or metalloid to those atoms.", "Electrons between the atoms, as in an electride, count as an atom's unless the density has a maximum there.", "The remaining notes are on the crystal's structure and ground state.", "r²SCAN can give a metal moments that are too large, or that the real one lacks, and can choose the wrong order."], "caution": "The crystal's structure or ground state is in some doubt; see the notes after the results.", "structure": {"cell": {"a": 3.266, "c": 15.975}, "sites": [["Sc", "2g", 0, 0, 0.1026], ["Sc", "2g", 0, 0, 0.3672], ["Pd", "1c", 0.5, 0.5, 0], ["In", "1d", 0.5, 0.5, 0.5], ["In", "2h", 0.5, 0.5, 0.2354]], "relaxed_in": "r²SCAN", "starting_structure": "a calculated one from the Alexandria database"}, "values": {"mean_charges_e": {"Sc": 1.38, "Pd": -1.74, "In": -1.26}, "charges_of_unlike_sites_e": {"Sc1": 1.48, "Sc2": 1.27}, "mean_basin_volumes_Å3": {"Sc": 12.9, "Pd": 25.7, "In": 31.0}}, "ground_state": {"method": "r²SCAN", "program": "our DFT code", "energy_above_hull_meV_per_atom": 38, "magnetic_order": "antiferromagnetic", "kind_of_order_is_decided_in_this_method": false}, "notes_on_the_results": {"notes": ["The remaining notes are on the crystal's structure and ground state.", "The magnetic order is undecided, since the lowest states are too close to rank with confidence."]}, "run_times": {"this_property": ["Our DFT code, r²SCAN single point with Bader charges (16 atoms, 242 k-points, spin-polarised): 38 s on 16 vCPUs (Intel Xeon)."]}}